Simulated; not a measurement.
{"formula": "NaCa2Si3O8(OH)", "space_group": "P-1", "property": "point defect", "of": {"defect": "interstitial Si"}, "method": {"name": "HSE06 supercell at one k-point, with the atoms held where r²SCAN left them after a search in PBEsol, and corrected for its size", "program": "VASP 6.6.1, with our DFT code for the band gap and the permittivities, and pydefect 0.10.1 for the correction"}, "notes": ["Charges from +4 to −2 were calculated, in a supercell of 96 atoms whose images lie 10.0 Å apart. There, at one mean-value k-point, away from Γ, VASP relaxed 26 defect structures with PBEsol, and then, with r²SCAN, the best at each charge that the defect held. A relaxation stops, often at its first step in the second functional, once it is predicted to gain under 4 meV more in the first or 8 meV in the second, and that gain is counted. One that runs out of steps may have up to 50 meV left. The size correction (after Kumagai and Oba) uses a static permittivity of 5.9 to 8.0 by axis.", "Each charge's spin was chosen at a k-point that splits degenerate levels, and in PBEsol unless another came close there, so a higher one may be the true one. Only its likeliest places were calculated, so a lower one may have been missed. Only the nearest neighbours are listed, so longer bonds may be left out.", "The remaining notes are on the crystal's structure and ground state.", "The gap in r²SCAN is typically 20 to 30% too narrow, by our tests."], "caution": "Some of these results are doubtful; see the notes after them.", "structure": {"cell": {"a": 7.027, "b": 7.033, "c": 7.971, "alpha": 102.44, "beta": 95.27, "gamma": 90.71}, "sites": [["Na", "2i", 0.1579, 0.2444, 0.4459], ["Ca", "2i", 0.3572, 0.9049, 0.1441], ["Ca", "2i", 0.3588, 0.4159, 0.1528], ["H", "2i", 0.032, 0.1354, 0.1639], ["Si", "2i", 0.1536, 0.5466, 0.784], ["Si", "2i", 0.1637, 0.0989, 0.7797], ["Si", "2i", 0.3552, 0.7645, 0.5486], ["O", "2i", 0.0405, 0.9946, 0.1858], ["O", "2i", 0.0431, 0.3464, 0.1808], ["O", "2i", 0.1137, 0.3085, 0.7346], ["O", "2i", 0.2256, 0.5895, 0.6022], ["O", "2i", 0.2263, 0.9644, 0.5986], ["O", "2i", 0.3224, 0.6038, 0.9388], ["O", "2i", 0.3267, 0.1125, 0.936], ["O", "2i", 0.3746, 0.7132, 0.3458], ["O", "2i", 0.4461, 0.2028, 0.3296]], "relaxed_in": "r²SCAN", "starting_structure": "a measured one from the Crystallography Open Database"}, "values": {"host_band_gap_eV": 6.76, "stable_charges": [4, 2, 1, 0, -1, -2], "transition_levels": [{"charges": "+4/+2", "above_valence_band_eV": 3.04, "below_conduction_band_eV": 3.72}, {"charges": "+2/+1", "above_valence_band_eV": 4.65, "below_conduction_band_eV": 2.11}, {"charges": "+1/0", "above_valence_band_eV": 4.68, "below_conduction_band_eV": 2.08}, {"charges": "0/-1", "above_valence_band_eV": 4.92, "below_conduction_band_eV": 1.84}, {"charges": "-1/-2", "above_valence_band_eV": 6.04, "below_conduction_band_eV": 0.72}]}, "ground_state": {"method": "r²SCAN", "program": "our DFT code", "energy_above_hull_meV_per_atom": 0, "magnetic_order": "none"}, "notes_on_the_results": {"notes": ["VASP then ran HSE06 on seven of the defect's structures and on the perfect cell, with the atoms held. Those are the states that were stable in r²SCAN or might become so, and the hybrid hasn't tested any other charge. The valence-band top is the perfect cell's highest level, moved by r²SCAN's step from its k-point to the true top, and the gap of 6.8 eV is HSE06's by our DFT code.", "As the Fermi level rises through the gap, the defect's charge goes from +4 to +2, then +1, then 0, then −1, then −2. (+4/+2) lies 3.04 eV above the valence-band top and 3.72 eV below the conduction-band bottom. It takes more than one electron at once (negative U), and there the charge +3 lies 0.80 eV higher. (+2/+1) lies 4.65 eV above the valence-band top and 2.11 eV below the conduction-band bottom. (+1/0) lies 4.68 eV above the valence-band top and 2.08 eV below the conduction-band bottom. (0/−1) lies 4.92 eV above the valence-band top and 1.84 eV below the conduction-band bottom. (−1/−2) lies 6.04 eV above the valence-band top and 0.72 eV below the conduction-band bottom.", "Counting from the valence-band top, the study from r²SCAN's energies, in the same gap, has (+4/+2) at 3.00 eV; (+2/+1) at 4.56 eV; (+1/0) at 4.57 eV; (0/−1) at 4.81 eV; (−1/−2) at 6.11 eV.", "At a charge of +2, it has 3 O at 1.73 to 1.83 Å, and one H atom has moved 1.1 Å off its site. At a charge of +1, with one unpaired electron and 48% of the atoms' spin on one Si, it has 2 O at 1.72 to 1.78 Å, and 2 H atoms have moved 1.0 to 1.1 Å off their sites. At a charge of 0, it has 1 O at 1.59 Å, and 2 O atoms have moved 1.1 Å off their sites. At a charge of +4, it has 6 O at 1.73 to 2.02 Å, and one H atom has moved 1.1 Å off its site. At a charge of −1, with one unpaired electron and 49% of the atoms' spin on one Si, it has 1 O at 1.64 Å, and 2 O atoms have moved 1.1 to 1.4 Å off their sites.", "The charge +1 is stable by only 0.01 eV, which is within this method's error, so it may not be stable at all. HSE06 often makes so wide a gap too narrow, by a few tenths of an eV or, in the widest, by over 2 eV, so levels may lie further from one edge or both than is given, and one just inside the true gap may be missed."], "on_the_method": {"known_error": "This sort of defect wasn't checked systematically, but donors' levels deeper than 0.1 eV were 0.3 eV from measured ones on average, and anion vacancies' 0.5 eV."}}, "run_times": {"this_property": ["Our DFT code, r²SCAN single point (32 atoms, 24 k-points): 13 s on 4 vCPUs (Intel Xeon 6975P-C).", "Our DFT code, HSE06 single point with band energies (32 atoms, 18 k-points, bands at 3 k-points): 2.7 min on 16 vCPUs (AMD EPYC).", "Our DFT code, r²SCAN single point with band energies (32 atoms, 48 k-points, bands at 4 k-points): 10 s on 16 vCPUs (AMD EPYC).", "Our DFT code, r²SCAN DFPT Γ-point phonons, permittivity and Born charges with their ground state (32 atoms, 24 k-points, further k-points of its own for the field's response): 69 s on 16 vCPUs (AMD EPYC).", "pydefect, finite-size charge corrections, 34 runs: 2 to 3 s each on 4 vCPUs, summing to 84 s.", "Its runs, timed or not, include those on the perfect crystal, and the semilocal search for the defect's structures."]}}